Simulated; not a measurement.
{"formula": "Fr3Co2F7", "space_group": "I4/mmm", "property": "electric field gradients and quadrupole couplings", "method": {"name": "r²SCAN+U (U = 2.3 eV on Co)", "program": "dft", "known_error": "In our tests on 74 crystals, none a known magnet or with a U, 83 quadrupole couplings lay typically 10% from the measured ones, but small ones can be far off, and in four salts with nearly degenerate d orbitals Fe's Mössbauer splittings were mostly 1.6 to 3 times too large."}, "notes": ["The gradients are for atoms at rest. Vzz is the tensor's principal value of largest size. A coupling is the size of eQVzz/h, for the isotope's tabulated quadrupole moment Q (Stone, IAEA, INDC(NDS)-0833, 2021). A site's number counts its element's sites in the structure's order.", "We haven't compared a gradient at Fr1 and Fr2 with measurement, so the known error doesn't cover it.", "The gradients are those of the magnetic state, whose order, uneven filling of the orbitals or slight distortion can give a site a gradient or an asymmetry that the structure's symmetry forbids. Where it makes a site's atoms differ, the largest is given. An NQR line leaves out the hyperfine field of that order, which would split it.", "The values leave out spin–orbit coupling.", "The remaining notes are on the crystal's structure and ground state.", "Nearly all the compounds of Fr from which the hull is built are copies of like elements' compounds, so a missing competing phase is likelier than usual.", "In our tests on five chlorides and bromides, the gap in r²SCAN with a U was up to 1.5 eV too narrow. We have tested no fluoride, whose gap may be several eV too narrow.", "r²SCAN+U can choose the wrong magnetic order, or give one to a crystal that really has none."], "caution": "The crystal's structure or ground state is in some doubt; see the notes after the results.", "values": {"sites": {"Fr1": {"Vzz_1e21_V_per_m2": -1.03, "asymmetry": 0.24}, "Fr2": {"Vzz_1e21_V_per_m2": 8.34, "asymmetry": 0.05}, "Co": {"Vzz_1e21_V_per_m2": 8.5, "asymmetry": 0.23, "Vzz_axis": "at 61° to its shortest bond (to F)", "isotope": "59Co", "quadrupole_coupling_size_MHz": 86.3, "highest_NQR_line_MHz": 18.4}, "F1": {"Vzz_1e21_V_per_m2": 10.8, "asymmetry": 0.0}, "F2": {"Vzz_1e21_V_per_m2": 6.36, "asymmetry": 0.18}, "F3": {"Vzz_1e21_V_per_m2": 9.62, "asymmetry": 0.11}}}, "structure": {"cell": {"a": 4.297, "c": 23.667}, "sites": [["Fr", "2a", 0, 0, 0], ["Fr", "4e", 0, 0, 0.1854], ["Co", "4e", 0, 0, 0.4107], ["F", "2b", 0, 0, 0.5], ["F", "4e", 0, 0, 0.3266], ["F", "8g", 0, 0.5, 0.0918]], "relaxed_in": "r²SCAN+U (U = 2.3 eV on Co)", "starting_structure": "a guess, made by putting other elements into another crystal's structure, with its cell estimated from like compounds, by learned potentials and a fit to DFT's volumes"}, "ground_state": {"method": "r²SCAN+U", "program": "dft", "energy_above_hull_meV_per_atom": 33, "magnetic_order": "antiferromagnetic"}, "notes_on_the_results": {"notes": ["By Löwdin's projections, Co's d orbitals hold 7.18 electrons, and dxy + dx²−y² − (dxz + dyz)/2 − dz² is +0.31, with z along the axis of Vzz. These counts move charge from anions to cations, so they compare only between sites with like neighbours, and to about 0.03 electron. A positive imbalance makes Vzz more positive, but uneven p orbitals, which aren't counted, often outweigh it.", "The remaining notes are on the crystal's structure and ground state.", "The electrons with a U may settle in several states, and this is the lowest that a search found in this cell."]}, "run_times": {"this_property": ["r²SCAN+U single point with electric field gradients (24 atoms, 96 k-points, spin-polarised): 2.4 min on 16 vCPUs (Intel Xeon).", "r²SCAN+U single point (24 atoms, 96 k-points, spin-polarised): 3.2 min on 16 vCPUs (Intel Xeon).", "Together these used 89 vCPU-minutes."]}}